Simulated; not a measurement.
{"formula": "La8RhAg2", "space_group": "C2/m", "property": "electric field gradients and quadrupole couplings", "method": {"name": "r²SCAN", "program": "dft", "known_error": "In our tests on 74 crystals, 83 quadrupole couplings of various elements lay typically 10% from the measured ones, and within 25% four times in five, though small ones can be far off."}, "notes": ["The gradients are for atoms at rest. Vzz is the tensor's principal value of largest size. A coupling is the size of eQVzz/h, for the isotope's tabulated quadrupole moment Q (Stone, IAEA, INDC(NDS)-0833, 2021). A site's number counts its element's sites in the structure's order."], "caution": "Some of these results are doubtful; see the notes after them.", "structure": {"cell": {"a": 19.158, "b": 5.435, "c": 6.996, "beta": 111.04}, "sites": [["La", "4i", 0.0885, 0, 0.4439], ["La", "4i", 0.1654, 0, 0.0086], ["La", "4i", 0.2956, 0, 0.6665], ["La", "4i", 0.4797, 0, 0.195], ["Rh", "2a", 0, 0, 0], ["Ag", "4i", 0.333, 0, 0.27]], "relaxed_in": "r²SCAN", "starting_structure": "a calculated one from the Alexandria database"}, "values": {"sites": {"La1": {"Vzz_1e21_V_per_m2": 5.63, "asymmetry": 0.59, "Vzz_axis": "along a", "isotope": "139La", "quadrupole_coupling_size_MHz": 28.0, "highest_NQR_line_MHz": 5.79}, "La2": {"Vzz_1e21_V_per_m2": -12.4, "asymmetry": 0.23, "Vzz_axis": "along a (towards a neighbouring Rh)", "isotope": "139La", "quadrupole_coupling_size_MHz": 62.0, "highest_NQR_line_MHz": 13.2}, "La3": {"Vzz_1e21_V_per_m2": 10.0, "asymmetry": 0.47, "Vzz_axis": "along b", "isotope": "139La", "quadrupole_coupling_size_MHz": 50.0, "highest_NQR_line_MHz": 10.5}, "La4": {"Vzz_1e21_V_per_m2": 2.54, "asymmetry": 0.69, "Vzz_axis": "at 81° to its shortest bond (to Ag)", "isotope": "139La", "quadrupole_coupling_size_MHz": 12.6, "highest_NQR_line_MHz": 2.57}, "Rh": {"Vzz_1e21_V_per_m2": 5.06, "asymmetry": 0.02}, "Ag": {"Vzz_1e21_V_per_m2": 7.81, "asymmetry": 0.49}}}, "ground_state": {"method": "r²SCAN", "program": "dft", "energy_above_hull_meV_per_atom": 41, "magnetic_order": "none"}, "notes_on_the_results": {"notes": ["At Rh and Ag, a coarser mesh of k-points may change the gradient by up to a quarter, or by 0.04 × 10²¹ V/m² where it is small."]}, "run_times": {"this_property": ["r²SCAN single point with electric field gradients, 2 runs (11 atoms): 11 s (288 k-points) and 29 s (576 k-points) on 16 vCPUs."]}}